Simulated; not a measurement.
{"material": "amorphous Ni₄₅P₂₃Si₁₈Cu₁₄", "nominal_atomic_percent": {"Cu": 14.0, "Ni": 45.0, "P": 23.0, "Si": 18.0}, "how_its_cells_were_made": "The learned potential PET-MAD-S 1.6 cooled 6 melts of about 100 atoms (starting temperature 1300 to 1500 K) at 14 to 16 K/ps, with its pressure corrected to DFT's, to 45% of their starting temperature, and then to 300 K in a few ps. VASP, in r²SCAN at one k-point, without spin, then relaxed each glass's atoms and volume at 0 K. So fast a quench leaves more disorder than a real glass has, and the composition may really crystallise or unmix.", "cell": "Number 5 of 6. One cell's values scatter about the glass's.", "atoms_in_the_cell": {"Cu": 14, "Ni": 44, "P": 22, "Si": 18}, "structure": {"method": "A learned potential's quench, relaxed in r²SCAN by VASP.", "cubic_cell_side_angstrom": 10.622, "positions_angstrom": {"Cu": [[0.85, 1.56, 1.78], [2.18, 3.77, 8.76], [6.73, 6.98, 3.7], [5.9, 2.28, 6.2], [5.28, 10.21, 1.47], [7.4, 6.13, 6.12], [5.47, 9.19, 3.83], [3.68, 4.46, 6.65], [8.65, 9.27, 6.12], [8.65, 4.1, 1.9], [3.26, 5.06, 3.96], [6.81, 0.1, 5.37], [1.4, 3.98, 0.62], [0.92, 0.16, 3.92]], "Ni": [[7.22, 6.42, 1.31], [3.7, 6.96, 9.34], [3.05, 9.03, 1.96], [2.65, 9.02, 8.22], [4.97, 5.32, 0.97], [4.25, 0.48, 5.17], [7.44, 2.33, 4.13], [0.59, 6.97, 7.11], [1.75, 8.18, 10.56], [6.71, 2.99, 8.81], [10.01, 2.27, 4.12], [8.41, 5.75, 9.84], [1.32, 3.83, 4.87], [0.0, 3.15, 7.12], [6.63, 2.49, 1.71], [10.26, 8.7, 4.15], [7.79, 10.45, 0.43], [5.29, 8.82, 8.5], [3.54, 1.89, 7.16], [9.93, 9.15, 0.03], [5.58, 4.32, 4.87], [10.39, 7.03, 9.47], [9.67, 10.24, 2.21], [5.15, 7.78, 0.92], [5.79, 0.74, 8.23], [3.37, 7.48, 3.94], [0.08, 2.38, 9.63], [10.52, 6.66, 2.62], [9.88, 5.28, 5.86], [1.17, 0.09, 9.9], [4.44, 3.27, 2.67], [3.21, 1.0, 2.92], [4.22, 8.58, 6.03], [5.16, 6.5, 7.24], [1.94, 0.05, 6.38], [4.89, 4.76, 9.14], [3.55, 0.48, 9.29], [1.81, 8.36, 5.57], [7.45, 7.68, 8.1], [7.28, 0.06, 2.9], [8.04, 4.84, 4.15], [4.44, 1.73, 0.69], [8.35, 4.33, 7.65], [8.39, 2.37, 10.6]], "P": [[7.3, 9.67, 9.06], [9.85, 4.15, 10.58], [6.38, 1.36, 10.37], [9.21, 7.23, 0.83], [2.77, 0.34, 0.84], [1.73, 6.05, 9.65], [0.2, 9.27, 6.68], [6.1, 4.42, 7.2], [3.57, 6.64, 2.01], [1.41, 4.93, 6.88], [9.92, 0.72, 0.27], [2.95, 9.64, 4.16], [1.56, 6.26, 1.27], [7.88, 0.42, 7.46], [3.65, 3.74, 0.28], [0.9, 1.8, 5.67], [10.18, 4.65, 3.61], [4.93, 6.46, 5.02], [2.16, 3.14, 2.87], [0.47, 8.93, 8.8], [4.13, 10.38, 7.25], [9.16, 6.35, 7.79]], "Si": [[8.65, 3.24, 5.74], [9.0, 6.93, 4.43], [3.68, 2.74, 4.9], [8.74, 1.71, 2.25], [6.09, 6.68, 9.74], [6.45, 8.32, 6.12], [3.85, 9.07, 10.32], [6.34, 4.6, 2.68], [9.05, 0.16, 4.3], [7.07, 8.67, 1.87], [6.82, 4.35, 0.03], [1.12, 6.47, 4.57], [8.89, 2.25, 8.29], [2.92, 6.96, 7.19], [4.47, 2.56, 9.07], [1.51, 1.52, 8.11], [5.47, 1.3, 3.39], [0.69, 8.72, 2.01]]}}, "density": {"method": "The volume that VASP's r²SCAN gave after the learned potential's quench.", "known_error": "Against 31 measured amorphous metals it was 3% high on average, and its root-mean-square error in a change was 9%.", "g_per_cm3": 6.46}, "resistivity": {"method": "Calculated by the Kubo–Greenwood formula, in r²SCAN without spin, by our plane-wave PAW DFT code, at 500 eV on a shifted 3×3×3 mesh. The formula's delta function is broadened to a half-width of 0.1 eV at 1/e of its height. The conductivity is averaged over the axes. The structure is VASP's relaxed one, with no thermal motion, so the temperature enters only by the Fermi function. Spin–orbit coupling, localisation beyond the cell, and a real sample's impurities, voids and surfaces are left out.", "known_error": "It narrowly missed our bar on 93 measured amorphous metals with under 40% of Mn, Fe and Co. It was about 10% low on average, and the root-mean-square error of the logarithm was 26% (32% among films), against 53% for one constant. By a split made afterwards, the 71 that are based on transition metals give 21% against 28%, with 83% of clearly different pairs in the right order, where our bar is 85%. All ten that measure over 300 µΩ cm came out at 0.4 to 0.7 of that. Only one of the 93 held nitrogen, and none was a boride or phosphide of an early transition metal.", "cautions": ["Some of these results are doubtful; see the notes after them."], "at_300_k_microohm_cm": 228.0, "at_other_broadenings_microohm_cm": {"0.05 eV": 333.0, "0.2 eV": 189.0, "0.4 eV": 178.0}, "notes_on_the_results": {"cautions": ["In this cell, the program found no broadening at which the conductivity is level at 300 K.", "Halving or doubling the broadening changes it by over a fifth, so it isn't converged.", "The ten checked alloys that were calculated at over 200 µΩ cm came out at 0.5 to 1.4 of their measured values, and mostly too low."]}}, "density_of_states": {"method": "Our sums over the same levels, in r²SCAN without spin, by our plane-wave PAW DFT code, each broadened by exp(−x²/s²) with s = 0.15 eV, and counting both spins.", "known_error": "It wasn't checked against measurements. A measured Sommerfeld coefficient is larger than the bare one, by the electrons' coupling to vibrations and spins.", "at_the_fermi_level_per_ev_and_atom": 0.33}, "run_times": ["r²SCAN ground state and Kubo–Greenwood sums in our DFT code (98 atoms): 186 s on 16 vCPUs (AMD EPYC)."]}